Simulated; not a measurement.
{"formula": "LiMnIO6", "space_group": "P312", "property": "magnetic ground state among collinear orders", "method": {"name": "r²SCAN", "program": "dft", "known_error": "On insulators without a U in our tests, it told rightly whether a magnet has a net moment or is an antiferromagnet in 124 of 135, missed measured ordered moments by 0.4 μB on average, and gave an order to 9 of 22 that really have none. Its competing phases and elements may have used any of our builds. Put on one zero, their energies agreed within 0.13 meV per atom in nine of ten, but about one magnetic run in fifty ended in another state."}, "notes": ["The moments are spins alone, and a site's is that within a sphere whose radius is about 0.4 of its atom's shortest bond.", "The values with spin–orbit coupling rest on a further run, with no atom moved and the spins started along c. All the others leave it out."], "caution": "Some of these results are doubtful; see the notes after them.", "structure": {"cell": {"a": 4.964, "c": 4.699}, "sites": [["Li", "1a", 0, 0, 0], ["Mn", "1d", "1/3", "2/3", 0.5], ["I", "1f", "2/3", "1/3", 0.5], ["O", "6l", 0.3666, 0.0014, 0.7213]], "relaxed_in": "r²SCAN", "starting_structure": "a calculated one, made by putting other elements into a structure from the Materials Project or the Crystallography Open Database and relaxing it with the learned potential PET-OMat"}, "values": {"magnetic_order": "antiferromagnetic", "kind_of_order_is_decided_in_this_method": true, "net_moment_μB_per_formula_unit": 0.0, "site_moments_μB": {"Mn": [2.47, -2.47]}, "with_spin_orbit": {"sizes_of_spin_moments_μB": {"Mn": 2.47}}, "without_it_on_the_same_k_points": {"sizes_of_spin_moments_μB": {"Mn": 2.47}}, "list_of_orders": [{"order": "the ground state's order (spins opposed in all of the Mn–Mn pairs at 4.70 Å and 2/3 at 4.96 Å)", "energy_meV_per_magnetic_atom": -5.7}, {"order": "spins opposed in half of the Mn–Mn pairs at 4.70 Å and 2/3 at 4.96 Å", "energy_meV_per_magnetic_atom": -5.7}, {"order": "spins opposed in none of the Mn–Mn pairs at 4.70 Å and 2/3 at 4.96 Å", "energy_meV_per_magnetic_atom": -5.5}, {"order": "spins opposed in all of the Mn–Mn pairs at 4.70 Å and none at 4.96 Å", "energy_meV_per_magnetic_atom": -0.3}, {"order": "parallel spins", "energy_meV_per_magnetic_atom": 0}]}, "ground_state": {"method": "r²SCAN", "program": "dft", "energy_above_hull_meV_per_atom": 18}, "notes_on_the_results": {"notes": ["By their coarse meshes of k-points, the list's energies can be several meV off.", "Spins are opposed in all of the Mn–Mn pairs at 4.70 Å and in 2/3 at 4.96 Å. The spins form alternating (101) layers, 3.2 Å apart.", "This is the lowest state found from seven collinear starts. The list's distances and energies, per Mn, are from rougher runs with fewer k-points, on the structure relaxed from parallel spins. With the full k-points, and relaxed only where that promised a gain, this state lies 5.6 meV per Mn below parallel spins. Relaxing this order promised next to no gain, so its structure is the one to which the parallel start relaxed. The list leaves out the state without moments, which lies at +2386.", "Without a U, the gap in r²SCAN of a compound with moments on an open d shell can be several times too narrow."]}}